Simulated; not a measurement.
{"formula": "Y2O3", "space_group": "C2/m", "property": "lattice thermal conductivity", "of": {"temperature_K": 300}, "method": {"name": "the phonons' Boltzmann equation with three-phonon, four-phonon and isotope scattering, and wave-like tunnelling between branches, on forces from r²SCAN", "program": "The DFT code, phono3py 4.13 and FourPhonon 1.3, with our own scripts for the force constants", "known_error": "In our test of r²SCAN near 300 K on 44 crystals that are bonded in three dimensions, it lay typically 13% above single crystals' measured values and 50% above polycrystals', and one in ten was off by a factor of 2."}, "notes": ["The conductivity is a mean over directions, for the perfect lattice as it is at 0 K, whether or not that survives to this temperature.", "The force constants were fitted to the forces in 92 randomly displaced supercells, with Born charges found by perturbation theory with r²SCAN.", "The strongest bonds set the cubic forces' share, which says little of a loosely held atom.", "The carriers' medians are weighted by the heat that each mode carries, and that of the free path needn't be the product of the other two. These medians follow whichever modes still carry the heat, so more scattering can raise them.", "Branches are counted from the lowest at each wavevector.", "The phonons' mesh has 450 wavevectors, and a listed mode's share of the heat is that of all its equivalent wavevectors together. The modes nearest Γ also stand for the longer waves that the mesh misses, so their shares, and those of the lowest frequencies, depend on the mesh.", "Tunnelling between branches is in the conductivity, and is left out of the shares of the heat and of the medians. Tunnelling isn't calculated again for any figure in grains, with one isotope or without four-phonon scattering.", "The grains' walls are taken to scatter every phonon.", "Wavevectors q are in the reciprocal axes of the conventional cell.", "The remaining notes are on the crystal's structure and ground state.", "A real form can lie above another if it is made at high pressure or temperature. DFT can also misrank two forms, as r²SCAN puts rutile above anatase, and hcp Co above bcc.", "The gap in r²SCAN is typically 20 to 30% too narrow, by our tests."], "caution": "The crystal's structure or ground state is in some doubt; see the notes after the results.", "values": {"conductivity_W_per_m_K": 4.6, "conductivity_by_axis_W_per_m_K": {"a": 4.4, "b": 5.3, "c": 4.0}, "isotopically_pure_conductivity_W_per_m_K": 4.6, "conductivity_in_100_nm_grains_W_per_m_K": 3.3, "lattice_thermal_diffusivity_mm2_per_s": 1.9, "isochoric_heat_capacity_MJ_per_m3_K": 2.44, "heat_carriers": {"median_free_path_nm": 29, "median_speed_km_per_s": 3.6, "median_lifetime_ps": 7.7, "percent_of_heat_capacity_that_carries_half_the_heat": 0.51}, "frequency_below_which_heat_is_carried_cm-1": {"50%": 64, "90%": 213}, "percent_of_heat_by_frequency_cm-1": {"0 to 50": 32, "50 to 100": 37, "100 to 150": 11, "150 to 200": 8, "200 to 250": 4, "250 to 300": 2, "300 to 350": 1, "over 350": 4}, "percent_of_heat_by_branch": {"1": 15, "2": 31, "3": 22, "4": 4, "5": 3, "6": 2, "7 to 45": 25}, "modes_that_carry_the_most_heat": [{"branch": 2, "at": "q = (1/3, 0, 0)", "equivalent_wavevectors": 2, "frequency_cm-1": 34, "speed_km_per_s": 4.1, "lifetime_ps": 84, "percent_of_heat": 6.2}, {"branch": 3, "at": "q = (0, 1/15, 0)", "equivalent_wavevectors": 2, "frequency_cm-1": 45, "speed_km_per_s": 7.0, "lifetime_ps": 31, "percent_of_heat": 4.9}, {"branch": 3, "at": "q = (0, 0, 1/5)", "equivalent_wavevectors": 2, "frequency_cm-1": 58, "speed_km_per_s": 7.3, "lifetime_ps": 20, "percent_of_heat": 4.5}, {"branch": 2, "at": "q = (0, 1/15, 1/5)", "equivalent_wavevectors": 4, "frequency_cm-1": 43, "speed_km_per_s": 4.3, "lifetime_ps": 31, "percent_of_heat": 4.0}, {"branch": 2, "at": "q = (0, 1/15, 0)", "equivalent_wavevectors": 2, "frequency_cm-1": 27, "speed_km_per_s": 4.1, "lifetime_ps": 59, "percent_of_heat": 3.2}, {"branch": 3, "at": "q = (1/3, 1/15, 0)", "equivalent_wavevectors": 4, "frequency_cm-1": 73, "speed_km_per_s": 6.8, "lifetime_ps": 9.6, "percent_of_heat": 3.1}, {"branch": 2, "at": "q = (1/3, 1/15, −1/5)", "equivalent_wavevectors": 4, "frequency_cm-1": 52, "speed_km_per_s": 4.1, "lifetime_ps": 20, "percent_of_heat": 2.3}, {"branch": 3, "at": "q = (0, 1/15, 1/5)", "equivalent_wavevectors": 4, "frequency_cm-1": 66, "speed_km_per_s": 6.4, "lifetime_ps": 7.7, "percent_of_heat": 2.2}], "heat_capacity_weighted_anharmonic_linewidth_percent_of_frequency": 3.6, "cubic_forces_at_classical_thermal_displacements_percent_of_harmonic": 14, "four_phonon_percent_of_heat_carrying_phonons_scattering": 11, "tunnelling_percent_of_conductivity": 13}, "measured": ["Measured on Y2O3 (cubic, Ia-3): thermal conductivity 14 W/(m K) (polycrystal, 300 K).", "Measured on Y2O3 (cubic, Ia-3): thermal conductivity 13.5 W/(m K) (single crystal, 300 K).", "Measured on Y2O3 (Ia-3): thermal conductivity 14 W/(m K) (293 K).", "Measured on Y2O3 (Ia-3): thermal conductivity 13.6 W/(m K) (single crystal)."], "structure": {"cell": {"a": 13.947, "b": 3.489, "c": 8.613, "beta": 100.2}, "sites": [["Y", "4i", 0.1353, 0, 0.4875], ["Y", "4i", 0.1906, 0, 0.137], ["Y", "4i", 0.4671, 0, 0.1866], ["O", "2a", 0, 0, 0], ["O", "4i", 0.0291, 0, 0.6569], ["O", "4i", 0.2934, 0, 0.3767], ["O", "4i", 0.3254, 0, 0.0302], ["O", "4i", 0.3724, 0, 0.7177]], "relaxed_in": "r²SCAN", "starting_structure": "a calculated one from the Materials Project"}, "ground_state": {"method": "r²SCAN", "program": "dft", "energy_above_hull_meV_per_atom": 34, "magnetic_order": "none"}, "notes_on_the_results": {"notes": ["The conductivity would be 13% higher without four-phonon scattering, and unchanged in the relaxation-time approximation.", "Our own correction for the longest sound waves, which phono3py's mesh samples poorly, gives 16% of the conductivity.", "A separate calculation of its harmonic spectrum, by frozen waves, found no imaginary mode at its own wavevectors.", "The remaining notes are on the crystal's structure and ground state.", "The crystal lies 34 meV per atom above another structure of this formula, a measured one (COD 1513300) in space group Ia-3."]}, "run_times": {"this_property": ["Drawing of randomly displaced supercells: 2 s on 4 vCPUs (Intel Xeon).", "r²SCAN single point, 68 runs: from 7 s (75 atoms, 4 k-points) to 18 s (75 atoms, 2×2×2 k-mesh) on 16 vCPUs, summing to 11 min.", "r²SCAN single point, 28 runs: from 13 s to 18 s (both of those: 45 atoms, 2×2×2 k-mesh) on 4 vCPUs (AMD EPYC), summing to 7.3 min.", "r²SCAN DFPT permittivity and Born charges with their ground state (15 atoms, 60 k-points, 60-point k-mesh for the density and further k-points of its own for the field's response): 17 s on 4 vCPUs (AMD EPYC).", "phono3py and FourPhonon, phonon Boltzmann transport with three-phonon scattering and randomly sampled four-phonon processes, after a fit of force constants to given forces (15 atoms, 450 three-phonon q-points): 3.2 min on 16 vCPUs (AMD EPYC).", "Together these used 4.3 vCPU-hours."]}}